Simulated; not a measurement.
{"formula": "C20H16CoN6O10", "space_group": "P-1", "property": "electric field gradients and quadrupole couplings", "method": {"name": "r²SCAN+rVV10", "program": "dft", "known_error": "In our tests on 74 crystals, none a known magnet or with a U, 83 quadrupole couplings lay typically 10% from the measured ones, but small ones can be far off, and in four salts with nearly degenerate d orbitals Fe's Mössbauer splittings were mostly 1.6 to 3 times too large."}, "notes": ["The gradients are for atoms at rest. Vzz is the tensor's principal value of largest size. A coupling is the size of eQVzz/h, for the isotope's tabulated quadrupole moment Q (Stone, IAEA, INDC(NDS)-0833, 2021). A site's number counts its element's sites in the structure's order.", "The gradients are those of the magnetic state, whose order, uneven filling of the orbitals or slight distortion can give a site a gradient or an asymmetry that the structure's symmetry forbids. Where it makes a site's atoms differ, the largest is given. An NQR line leaves out the hyperfine field of that order, which would split it.", "Our tests had no ²H, and no ¹⁴N in a molecule. Where water or a CH₃, NH₃ or NH₄ group turns, a measured coupling is an average, and can be far smaller.", "The remaining notes are on the crystal's structure and ground state.", "Without a U, the gap in r²SCAN+rVV10 of a compound with moments on an open d shell can be several times too narrow.", "r²SCAN+rVV10 can choose the wrong magnetic order, or give one to a crystal that really has none."], "caution": "Some of these results are doubtful; see the notes after them.", "values": {"sites": {"Co": {"Vzz_1e21_V_per_m2": -10.8, "asymmetry": 0.37, "Vzz_axis": "at 90° to its shortest bond (to O)", "isotope": "59Co", "quadrupole_coupling_size_MHz": 110, "highest_NQR_line_MHz": 23.3}, "C1": {"Vzz_1e21_V_per_m2": 3.38, "asymmetry": 0.57}, "C2": {"Vzz_1e21_V_per_m2": 3.01, "asymmetry": 0.09}, "C3": {"Vzz_1e21_V_per_m2": 3.3, "asymmetry": 0.72}, "C4": {"Vzz_1e21_V_per_m2": 4.16, "asymmetry": 0.2}, "C5": {"Vzz_1e21_V_per_m2": 2.05, "asymmetry": 0.85}, "C6": {"Vzz_1e21_V_per_m2": -1.39, "asymmetry": 0.1}, "C7": {"Vzz_1e21_V_per_m2": 3.19, "asymmetry": 0.68}, "C8": {"Vzz_1e21_V_per_m2": -1.86, "asymmetry": 0.14}, "C9": {"Vzz_1e21_V_per_m2": -2.19, "asymmetry": 0.11}, "C10": {"Vzz_1e21_V_per_m2": 3.15, "asymmetry": 0.21}, "O1": {"Vzz_1e21_V_per_m2": -12.0, "asymmetry": 0.51, "isotope": "17O", "quadrupole_coupling_size_MHz": 7.44, "highest_NQR_line_MHz": 2.13}, "O2": {"Vzz_1e21_V_per_m2": 11.8, "asymmetry": 0.04, "isotope": "17O", "quadrupole_coupling_size_MHz": 7.31, "highest_NQR_line_MHz": 2.19}, "O3": {"Vzz_1e21_V_per_m2": -12.5, "asymmetry": 0.69, "isotope": "17O", "quadrupole_coupling_size_MHz": 7.75, "highest_NQR_line_MHz": 2.16}, "O4": {"Vzz_1e21_V_per_m2": 10.3, "asymmetry": 0.9, "isotope": "17O", "quadrupole_coupling_size_MHz": 6.39, "highest_NQR_line_MHz": 1.72}, "O5": {"Vzz_1e21_V_per_m2": -14.0, "asymmetry": 0.38, "isotope": "17O", "quadrupole_coupling_size_MHz": 8.67, "highest_NQR_line_MHz": 2.53}, "N1": {"Vzz_1e21_V_per_m2": -5.87, "asymmetry": 0.37, "isotope": "14N", "quadrupole_coupling_size_MHz": 2.9, "highest_NQR_line_MHz": 2.45}, "N2": {"Vzz_1e21_V_per_m2": -8.7, "asymmetry": 0.28, "isotope": "14N", "quadrupole_coupling_size_MHz": 4.3, "highest_NQR_line_MHz": 3.52}, "N3": {"Vzz_1e21_V_per_m2": -3.66, "asymmetry": 0.67, "isotope": "14N", "quadrupole_coupling_size_MHz": 1.81, "highest_NQR_line_MHz": 1.66}, "H1": {"Vzz_1e21_V_per_m2": 2.91, "asymmetry": 0.05, "isotope": "2H", "quadrupole_coupling_size_MHz": 0.201, "highest_NQR_line_MHz": 0.153}, "H2": {"Vzz_1e21_V_per_m2": 2.72, "asymmetry": 0.05, "isotope": "2H", "quadrupole_coupling_size_MHz": 0.188, "highest_NQR_line_MHz": 0.143}, "H3": {"Vzz_1e21_V_per_m2": 2.79, "asymmetry": 0.06, "isotope": "2H", "quadrupole_coupling_size_MHz": 0.193, "highest_NQR_line_MHz": 0.147}, "H4": {"Vzz_1e21_V_per_m2": 2.54, "asymmetry": 0.11, "isotope": "2H", "quadrupole_coupling_size_MHz": 0.176, "highest_NQR_line_MHz": 0.137}, "H5": {"Vzz_1e21_V_per_m2": 2.67, "asymmetry": 0.16, "isotope": "2H", "quadrupole_coupling_size_MHz": 0.185, "highest_NQR_line_MHz": 0.146}, "H6": {"Vzz_1e21_V_per_m2": 1.16, "asymmetry": 0.37, "isotope": "2H", "quadrupole_coupling_size_MHz": 0.08, "highest_NQR_line_MHz": 0.068}, "H7": {"Vzz_1e21_V_per_m2": 3.39, "asymmetry": 0.13, "isotope": "2H", "quadrupole_coupling_size_MHz": 0.235, "highest_NQR_line_MHz": 0.184}, "H8": {"Vzz_1e21_V_per_m2": 2.81, "asymmetry": 0.14, "isotope": "2H", "quadrupole_coupling_size_MHz": 0.194, "highest_NQR_line_MHz": 0.152}}}, "structure": {"cell": {"a": 6.735, "b": 8.349, "c": 9.227, "alpha": 83.38, "beta": 85.76, "gamma": 71.95}, "sites": [["Co", "1a", 0, 0, 0], ["C", "2i", 0.1707, 0.6353, 0.0169], ["C", "2i", 0.1802, 0.3123, 0.537], ["C", "2i", 0.191, 0.2945, 0.3887], ["C", "2i", 0.2032, 0.1713, 0.6369], ["C", "2i", 0.2303, 0.0157, 0.5844], ["C", "2i", 0.237, 0.6864, 0.8698], ["C", "2i", 0.2401, 0.0088, 0.4332], ["C", "2i", 0.2501, 0.8639, 0.6833], ["C", "2i", 0.3443, 0.5914, 0.7594], ["C", "2i", 0.4653, 0.4101, 0.7574], ["O", "2i", 0.0637, 0.7459, 0.0933], ["O", "2i", 0.2227, 0.4753, 0.0634], ["O", "2i", 0.2687, 0.0107, 0.0782], ["O", "2i", 0.4474, 0.3131, 0.8721], ["O", "2i", 0.4221, 0.6332, 0.3526], ["N", "2i", 0.1813, 0.8552, 0.8226], ["N", "2i", 0.2234, 0.1443, 0.3377], ["N", "2i", 0.3469, 0.7062, 0.6428], ["H", "2i", 0.158, 0.4357, 0.5728], ["H", "2i", 0.1778, 0.4016, 0.3075], ["H", "2i", 0.2014, 0.1812, 0.7527], ["H", "2i", 0.2624, 0.8903, 0.3867], ["H", "2i", 0.254, 0.0744, 0.1657], ["H", "2i", 0.3163, 0.4005, 0.983], ["H", "2i", 0.378, 0.9021, 0.0971], ["H", "2i", 0.4082, 0.6741, 0.5409]], "relaxed_in": "r²SCAN+rVV10", "starting_structure": "a measured one from the Crystallography Open Database"}, "ground_state": {"method": "r²SCAN+rVV10", "program": "dft", "energy_above_hull_meV_per_atom": 165, "magnetic_order": "ferromagnetic", "kind_of_order_is_decided_in_this_method": false}, "notes_on_the_results": {"notes": ["By Löwdin's projections, Co's d orbitals hold 7.25 electrons, and dxy + dx²−y² − (dxz + dyz)/2 − dz² is −0.44, with z along the axis of Vzz. These counts move charge from anions to cations, so they compare only between sites with like neighbours, and to about 0.03 electron. A positive imbalance makes Vzz more positive, but uneven p orbitals, which aren't counted, often outweigh it.", "Where the asymmetry is near 1, Vzz's sign and axis say little.", "The remaining notes are on the crystal's structure and ground state.", "Its volume ends 8% smaller than in the measured structure from which it began. The calculation leaves out thermal and zero-point expansion.", "The magnetic order is undecided, since the lowest states are too close to rank with confidence."]}, "run_times": {"this_property": ["r²SCAN+rVV10 single point with electric field gradients (53 atoms, 80 k-points, spin-polarised): 1.8 min on 16 vCPUs (AMD EPYC).", "r²SCAN+rVV10 single point (53 atoms, 80 k-points, spin-polarised): 2.3 min on 16 vCPUs (AMD EPYC).", "Together these used 67 vCPU-minutes."]}}